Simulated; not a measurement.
{"formula": "Li5VO(PO4)2", "space_group": "Ibam", "property": "magnetocrystalline anisotropy and orbital moments", "method": {"name": "r²SCAN with spin–orbit coupling, in the projected form, by second variation, without the spins' canting", "program": "dft", "known_error": "Our tests hardly cover such a crystal, and so don't give its error. r²SCAN has no unique form for spins that can tilt. On 60 random magnets with small cells, in the DFT code but with older PAW data and coarser k-meshes, the spin–orbit part in its multicollinear form, which we trust less, differed from the projected form's by a median of 21%, and had the other sign for 6."}, "notes": ["These values belong to the calculated collinear order, which may well not be the real one, and another order would have others.", "An element's sites are numbered as they come in the structure.", "The remaining notes are on the crystal's structure and ground state.", "In our tests on oxides, the gap in r²SCAN with a U missed measured ones by 0.5 eV on average, and was about as often too wide as too narrow.", "r²SCAN+U can choose the wrong magnetic order, or give one to a crystal that really has none.", "With a U, an order of the d orbitals can distort a crystal far more than it really does."], "caution": "Some of these results are doubtful; see the notes after them.", "structure": {"cell": {"a": 9.172, "b": 9.192, "c": 7.879}, "sites": [["Li", "4a", 0, 0, 0.25], ["Li", "8f", 0.2752, 0, 0.25], ["Li", "8g", 0, 0.2758, 0.25], ["V", "4d", 0.5, 0, 0], ["P", "8j", 0.2086, 0.2083, 0], ["O", "4b", 0.5, 0, 0.25], ["O", "8j", 0.1237, 0.6807, 0], ["O", "8j", 0.1855, 0.375, 0], ["O", "16k", 0.141, 0.1411, 0.1599]], "relaxed_in": "r²SCAN+U (U = 1 eV on V)", "starting_structure": "a calculated one from the Materials Project"}, "values": {"anisotropy_constant_MJ_per_m3": 0.037, "anisotropy_energy_meV_per_magnetic_atom": 0.038, "easy_axis": "c", "hard_axis": "a", "direction_is_clear_of_the_known_error": false, "spin_magnetisation_T": 0.14, "orbital_moments_μB": {"spins along c": {"V": -0.034}, "spins along b": {"V": -0.024}}}, "ground_state": {"method": "r²SCAN+U", "program": "dft", "energy_above_hull_meV_per_atom": 50, "magnetic_order": "ferromagnetic", "kind_of_order_is_decided_in_this_method": false}, "notes_on_the_results": {"notes": ["These values may be far off, even in sign, since it is an insulator whose V has 2 of one spin's d orbitals, and none of the other's, over 80% full.", "Spin–orbit coupling is added to the collinear state by second variation. In r²SCAN the spin moments within atomic spheres are V 1.52, O1 −0.05 μB. This calculation leaves out the U, so its moments and gap differ from the ground state's. Without spin–orbit coupling, and on a rough k-mesh, the gap is about 0.8 eV.", "The easiest direction comes out as c. Spins along b cost 0.0381 meV per magnetic atom more, and along a, the hardest, 0.0809. The barrier between the first two is K = 0.0368 MJ/m³, to within about 0.0006 from the k-points and their smearing. K is less than semilocal functionals usually miss by in an insulator, so which direction is easier isn't settled.", "In meV per magnetic atom, the energy along b less that along c is made of +0.0340 from spin–orbit coupling in second variation and +0.0041 from the dipolar fields between the atoms (without a sample's shape). Half the change in each element's spin–orbit energy is Li +0.0000, V +0.0266, P +0.0006, O +0.0065. That splits what two elements cause together equally between them, and would add up to the first part if second order were exact.", "Orbital moments are means over a site's atoms, projected on orthogonalised (Löwdin) atomic orbitals, in second variation, and positive where parallel to the atom's spin.", "The anisotropy field 2|K|/M would be 0.66 T and the hardness 1.53, but no field, magnetic hardness or energy product is given as a value, since K's sign isn't settled.", "The dipolar part is summed over the spin density of the run without spin–orbit coupling. It leaves out each atom's field on itself, taking an atom to be all the points that lie nearest to it. With touching spheres as the atoms, it would be +0.0023 meV per magnetic atom, in place of +0.0041.", "In its projected form, r²SCAN sees the spin density only along the direction that is being tested, so a tilt of the spins away from that direction has no exchange field. Symmetry lets the spins cant when they lie along some of these directions. The projected form leaves out the energy of that canting, which can exceed the whole anisotropy, and reverse its sign. Second variation in the multicollinear form, which includes canting but can also give an ion a false anisotropy, above all one of spin ½, would make the whole energy along b less that along c −0.0155 meV per magnetic atom, in place of +0.0381, and b the easiest direction.", "The finest k-mesh has 360 points, with a smearing of 0.05 eV. The directions are compared by their free energies at that smearing. The PAW data and the cutoff, of 594 eV, are the defaults of the DFT code.", "The anisotropy is for 0 K, and includes the dipolar energy. We haven't tested the orbital moments against measurements. The anisotropy belongs to the distorted crystal, and can be quite different in space group I4/mcm, with which the relaxation began.", "The remaining notes are on the crystal's structure and ground state.", "The crystal's structure is within 0.1 Å of space group I4/mcm.", "The crystal's relaxation began in space group I4/mcm with 34 atoms in the primitive cell, and didn't keep that symmetry.", "The magnetic order is undecided, since the lowest states are too close to rank with confidence."]}, "run_times": {"this_property": ["r²SCAN single point, 2 runs (34 atoms, spin-polarised): 53 s (3×3×3 k-mesh) and 69 s (45 k-points) on 4 vCPUs (Intel Xeon).", "NumPy and SciPy, dipolar sum over the spin density: 60 s on 4 vCPUs (Intel Xeon).", "r²SCAN single point with force-theorem magnetic anisotropy, continued from the converged state, 2 runs (34 atoms, 45 k-points, 360-point k-mesh for the non-self-consistent bands, spin-polarised): 8.9 to 11 min each on 4 vCPUs (Intel Xeon).", "Together these used 91 vCPU-minutes."]}}